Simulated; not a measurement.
{"formula": "Cs3Nb2AsSe11", "space_group": "Cc", "property": "relaxed structure and ground state", "method": {"name": "B3LYP", "program": "dft", "in_general": "The crystal is relaxed with density functional theory in a plane-wave PAW code, using B3LYP, a hybrid functional that was fitted to molecules, with a fifth of exact exchange, with spin. DFT starts from a learned potential's guess (PET-MAD or PET-OMat) where that lies near the starting structure, and from the starting structure too where the guess goes far. A few collinear magnetic orders are tried wherever a moment survives, and the relaxation keeps the starting symmetry unless such an order lowers it. All this is at 0 K, for perfectly ordered crystals, without zero-point energy, spin–orbit coupling, a Hubbard U or long-range dispersion forces. Here r²SCAN relaxes each crystal first and searches its magnetic orders. B3LYP then relaxes it again on a coarser k-mesh, and its energy is corrected to the usual mesh by the change that r²SCAN shows between the two. In HSE06, where we tested it, that leaves an error of about 2 meV per atom in an insulator, and up to 20 in a metal. Where both functionals give a crystal no moments and a gap of over 0.15 eV, and r²SCAN shows that the coarser mesh displaces its structure, that is corrected in the same way."}, "values": {"volume_Å3_per_atom": 37.23, "density_g_per_cm3": 4.01, "formation_energy_eV_per_atom": -0.891, "band_gap_eV": 2.42, "least_direct_gap_eV": 2.5, "magnetic_order": "none"}, "structure": {"cell": {"a": 16.019, "b": 14.845, "c": 10.716, "beta": 96.62}, "sites": [["Cs", "4a", 0, 0.07, 0], ["Cs", "4a", 0.1201, 0.413, 0.7572], ["Cs", "4a", 0.2569, 0.0722, 0.658], ["Nb", "4a", 0.1992, 0.2304, 0.2709], ["Nb", "4a", 0.3884, 0.2962, 0.0929], ["As", "4a", 0.467, 0.1613, 0.8398], ["Se", "4a", 0.026, 0.1636, 0.6728], ["Se", "4a", 0.1005, 0.2956, 0.0828], ["Se", "4a", 0.1159, 0.3389, 0.4154], ["Se", "4a", 0.1401, 0.0925, 0.3252], ["Se", "4a", 0.2146, 0.206, 0.0293], ["Se", "4a", 0.3051, 0.4425, 0.0228], ["Se", "4a", 0.3023, 0.3974, 0.2333], ["Se", "4a", 0.3138, 0.2623, 0.4624], ["Se", "4a", 0.3625, 0.1815, 0.2937], ["Se", "4a", 0.4088, 0.1191, 0.0326], ["Se", "4a", 0.4063, 0.3082, 0.8496]], "relaxed_in": "B3LYP", "starting_structure": "a measured one from the Crystallography Open Database", "before_relaxation": {"space_group": "Cc", "cell": {"a": 15.254, "b": 13.748, "c": 10.187, "beta": 98.37}, "sites": [["Cs", "4a", 0, 0.0683, 0], ["Cs", "4a", 0.1088, 0.4239, 0.7581], ["Cs", "4a", 0.2521, 0.0761, 0.6726], ["Nb", "4a", 0.1986, 0.2302, 0.2736], ["Nb", "4a", 0.3805, 0.2973, 0.0875], ["As", "4a", 0.4662, 0.1649, 0.8272], ["Se", "4a", 0.0277, 0.1669, 0.6697], ["Se", "4a", 0.0895, 0.3078, 0.084], ["Se", "4a", 0.1156, 0.336, 0.4323], ["Se", "4a", 0.1316, 0.0873, 0.3293], ["Se", "4a", 0.2045, 0.2109, 0.0186], ["Se", "4a", 0.2949, 0.4583, 0.0279], ["Se", "4a", 0.3017, 0.4036, 0.2461], ["Se", "4a", 0.3247, 0.2558, 0.4738], ["Se", "4a", 0.3655, 0.17, 0.2918], ["Se", "4a", 0.3957, 0.1104, 0.0126], ["Se", "4a", 0.3973, 0.3198, 0.8341]]}}, "measured": ["Measured at an unlisted temperature: a = 15.254 Å, b = 13.748 Å, c = 10.187 Å and β = 98.37° (Do and Kanatzidis, Journal of Alloys and Compounds 381, 41, 2004; COD 1536475). The relaxed volume is 19.8% larger. In the measured cell, the relaxed fractional coordinates put every atom within 0.26 Å of its measured place. One Cs atom's nearest As in the measured crystal lies at 4.08 Å, and in the relaxed one those two lie 4.57 Å apart. Either the calculation or the measurement may be at fault, since published coordinates are often much less sure than the cell."], "notes_on_the_results": {"notes": ["Relaxed Cs₃Nb₂AsSe₁₁: space group Cc, 34 atoms in the primitive cell, 37.23 Å³ per atom, 4.01 g/cm³", "Neighbours: Cs1 has 10 Se at 3.68 to 4.40 Å [1 more Se at 4.57 Å]. Cs2 has 9 Se at 3.82 to 4.42 Å [2 more Se at 4.63 to 4.71 Å]. Cs3 has 11 Se at 3.67 to 4.72 Å and 1 As at 3.92 Å [1 more Se at 5.12 Å]. Nb1 has 7 Se (6 at 2.36 to 2.70 and 1 at 3.03 Å) [distorted NbSe₇ pentagonal bipyramid]. Nb2 has 7 Se at 2.35 to 3.09 Å [distorted NbSe₇ pentagonal bipyramid]. As has 3 Se (1 at 2.39, 1 at 2.43 and 1 at 2.44 Å) and 1 Cs at 3.92 Å. Se1 and Se4 have 1 Nb at 2.35 to 2.36 Å and 4 Cs at 3.67 to 4.06 Å. Se2, Se6 and Se8 have 1 Se at 2.36 to 2.38 Å, 1 Nb at 2.60 to 2.63 Å (Se–Se–Nb 64 to 65°) and 2 Cs at 3.68 to 3.94 Å. Se3 has 1 As at 2.43 Å, 1 Nb at 2.69 Å (As–Se–Nb 110°) and 2 Cs at 3.82 and 4.06 Å. Se5 has 1 Se at 2.38 Å, 2 Nb at 2.65 and 3.09 Å and 3 Cs (1 at 3.97 and 2 at 4.38 Å). Se7 has 1 Se at 2.36 Å, 2 Nb at 2.63 and 3.03 Å and 2 Cs at 4.04 and 4.08 Å. Se9 has 1 Se at 2.37 Å, 2 Nb at 2.70 and 2.81 Å and 2 Cs at 4.31 and 4.42 Å. Se10 has 1 As at 2.44 Å, 1 Nb at 2.74 Å (As–Se–Nb 91°) and 3 Cs (1 at 3.95, 1 at 4.07 and 1 at 4.50 Å). Se11 has 1 As at 2.39 Å, 1 Nb at 2.66 Å (As–Se–Nb 94°) and 1 Cs at 4.40 Å. The shortest Nb–Nb distance is 3.89 Å.", "Formation energy: −0.891 eV per atom, from bcc Cs (space group Im-3m), bcc Nb (space group Im-3m), grey As (space group R-3m) and trigonal Se (space group P3_121).", "Magnetism: no moments.", "r²SCAN had relaxed the crystal to 33.01 Å³ per atom.", "Band gap (B3LYP): 2.42 eV, indirect, from Γ to a point near k = (0.99, 0, −0.45). The least direct gap is 2.50 eV, at a point near k = (0.99, 0, −0.45). On this structure r²SCAN's gap is 1.48 eV, and its least direct gap is 1.56 eV. Here k is in the reciprocal axes of the conventional cell."]}, "run_times": {"this_calculation": ["The learned potential PET-MAD, first guess at the structure, which DFT may not use (34 atoms): 17 s on 4 vCPUs (AMD EPYC).", "r²SCAN single point, 3 runs (34 atoms): from 37 s (12 k-points, spin-polarised) to 48 s (48 k-points) on 16 vCPUs, summing to 2.1 min.", "r²SCAN single point (34 atoms, 9 k-points): 22 s on 4 vCPUs (AMD EPYC).", "r²SCAN relaxation (34 atoms, 12 k-points, 9 steps): 84 s on 16 vCPUs (AMD EPYC).", "B3LYP relaxation (34 atoms, 9 k-points, 10 steps): 6.0 min on 32 vCPUs (AMD EPYC).", "r²SCAN single point with band energies, 3 runs (34 atoms, 12 k-points): from 32 s (bands at 15 k-points) to 95 s (bands at 35 k-points) on 16 vCPUs, summing to 3.2 min.", "B3LYP single point with band energies (34 atoms, 4 k-points, bands at 2 k-points): 1.7 min on 32 vCPUs (AMD EPYC).", "Together these used 6.0 vCPU-hours."]}}